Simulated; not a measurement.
{"formula": "NaAgGa2Cl8", "space_group": "P-3", "property": "effective masses", "method": {"name": "r²SCAN+rVV10 without spin–orbit coupling or phonons, as the bare bands' conductivity masses, averaged over each edge's carriers at 300 K", "program": "The DFT code and BoltzTraP2 26.3.1", "known_error": "We have no test on bands as narrow as its holes', whose masses depend strongly on the functional, and whose real carriers often hop as small polarons, while in our tests the electrons' masses of 12 semiconductors were 8% off HSE06's."}, "notes": ["A carrier's mass is the harmonic mean over directions.", "The distance to the next band is the least at one k-point, among the states within 0.1 eV of the edge.", "The remaining notes are on the crystal's structure and ground state.", "r²SCAN+rVV10 puts Cu's and Ag's filled d levels too high, so such a compound's gap is typically 1 to 2 eV too narrow, and can close."], "structure": {"cell": {"a": 6.263, "c": 9.139}, "sites": [["Na", "1a", 0, 0, 0], ["Ag", "1b", 0, 0, 0.5], ["Ga", "2d", "1/3", "2/3", 0.2413], ["Cl", "2d", "1/3", "2/3", 0.003], ["Cl", "6g", -0.0006, 0.3349, 0.3128]], "relaxed_in": "r²SCAN+rVV10", "starting_structure": "a calculated one from the Alexandria database"}, "values": {"electron_mass_mₑ": 0.45, "electron_density_of_states_mass_mₑ": 0.44, "effective_density_of_conduction_states_at_300_K_per_cm3": 7.3e+18, "conduction_bottom_at": "Γ", "distance_to_the_next_conduction_band_eV": 1.05, "hole_mass_mₑ": 6.4, "hole_masses_by_direction_mₑ": {"in the ab plane": 7.1, "along c": 5.4}, "hole_density_of_states_mass_mₑ": 11, "effective_density_of_valence_states_at_300_K_per_cm3": 8.9e+20, "valence_top_at": "M", "distance_to_the_next_valence_band_eV": 0.0}, "ground_state": {"method": "r²SCAN+rVV10", "program": "dft", "energy_above_hull_meV_per_atom": 50, "magnetic_order": "none"}, "run_times": {"this_property": ["r²SCAN+rVV10 single point with band energies, 5 runs (12 atoms, 36 k-points): from 4 s (bands at 38 k-points) to 47 s (bands at 320 k-points) on 16 vCPUs, summing to 1.7 min.", "BoltzTraP2, band interpolation and Boltzmann transport (12 atoms, 3 bands, 442 irreducible k-points): 4 s on 4 vCPUs (AMD EPYC).", "Together these used 27 vCPU-minutes."]}}